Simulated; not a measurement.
{"formula": "Cs2VI6", "space_group": "R-3m", "property": "band gap", "method": {"name": "HSE06, without phonons or spin–orbit coupling", "program": "dft", "known_error": "In our tests HSE06 left no gap in two magnets that are measured to have one of about 1 eV or more."}, "notes": ["The calculation keeps the crystal's symmetry, so it could miss a gap that needs orbitals or charges to order, or atoms to pair.", "The remaining notes are on the crystal's structure and ground state.", "r²SCAN+U+rVV10 can choose the wrong magnetic order, or give one to a crystal that really has none.", "With a U, an order of the d orbitals can distort a crystal far more than it really does."], "caution": "The crystal's structure or ground state is in some doubt; see the notes after the results.", "structure": {"cell": {"a": 8.043, "c": 19.563}, "sites": [["Cs", "6c", 0, 0, 0.2493], ["V", "3a", 0, 0, 0], ["I", "18h", 0.163, 0.837, 0.081]], "relaxed_in": "r²SCAN+U+rVV10 (U = 1 eV on V)", "starting_structure": "a calculated one, made by putting other elements into a structure from the Materials Project or the Crystallography Open Database and relaxing it with the learned potential PET-OMat"}, "values": {"band_gap_eV": 0.0, "sizes_of_the_largest_moments_within_atomic_spheres_μB": {"V": 1.97}}, "ground_state": {"method": "r²SCAN+U+rVV10", "program": "dft", "energy_above_hull_meV_per_atom": 51, "band_gap_eV": 0.0, "band_gap_with_spin_orbit_eV": 0.0, "magnetic_order": "antiferromagnetic", "kind_of_order_is_decided_in_this_method": false}, "notes_on_the_results": {"notes": ["The remaining notes are on the crystal's structure and ground state.", "The crystal's structure is within 0.1 Å of space group Fm-3m.", "The crystal's relaxation began in space group Fm-3m with 9 atoms in the primitive cell, and didn't keep that symmetry.", "The magnetic order is undecided, since the lowest states are too close to rank with confidence.", "The crystal comes out as a metal with its U, which suits insulators: a U favours moments, and an order of charges or orbitals that would open a gap can be missed."]}, "run_times": {"this_property": ["HSE06 single point with band energies, 2 runs (18 atoms, 18 k-points, bands at 11 k-points, spin-polarised): 4.1 to 4.5 min each on 32 vCPUs (Intel Xeon).", "PBEsol+U single point, 6 runs (18 atoms, 4 k-points, spin-polarised): 16 to 23 s each on 4 vCPUs (Intel Xeon), summing to 2.1 min.", "PBEsol+U search for the lowest filling of the orbitals (18 atoms, 4 k-points, spin-polarised, light settings): 6.5 min on 4 vCPUs (Intel Xeon).", "Together these used 5.1 vCPU-hours."]}}